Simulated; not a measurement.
{"formula": "Cs2LiCuF6", "space_group": "P-3m1", "property": "effective masses", "method": {"name": "r²SCAN without spin–orbit coupling or phonons, as the bare bands' conductivity masses, averaged over each edge's carriers at 300 K", "program": "The DFT code and BoltzTraP2 26.3.1"}, "notes": ["A carrier's mass is the harmonic mean over directions.", "The distance to the next band is the least at one k-point, among the states within 0.1 eV of the edge.", "A density-of-states mass is that of one band with both spins which would hold as many carriers.", "Spin–orbit coupling splits a degenerate valence top, and can make the holes' density-of-states mass lighter.", "The moments are held in their order, which a real crystal may have lost at 300 K. Another order, even of nearly the same energy, can halve or double a heavy mass.", "Values are capped at 50 mₑ. A heavier mass is only rough, and the interpolation's noise can make it far too light.", "The remaining notes are on the crystal's structure and ground state.", "r²SCAN can choose the wrong magnetic order, or give one to a crystal that really has none."], "caution": "Some of these results are doubtful; see the notes after them.", "structure": {"cell": {"a": 6.209, "c": 5.007}, "sites": [["Cs", "2d", "1/3", "2/3", 0.2352], ["Li", "1a", 0, 0, 0], ["Cu", "1b", 0, 0, 0.5], ["F", "6i", 0.1393, 0.8607, 0.7321]], "relaxed_in": "r²SCAN", "starting_structure": "a calculated one, made by putting other elements into a structure from the Materials Project or the Crystallography Open Database and relaxing it with the learned potential PET-OMat"}, "values": {"electron_mass_mₑ": 47, "electron_masses_by_direction_mₑ": {"in the ab plane": 36, "along c": "over 50"}, "electron_density_of_states_mass_mₑ": 26, "effective_density_of_conduction_states_at_300_K_per_cm3": 3.3e+21, "conduction_bottom_at": "M", "distance_to_the_next_conduction_band_of_its_spin_eV": 0.0, "distance_to_the_conduction_bottom_of_the_other_spin_eV": "over 5", "hole_mass_mₑ": 35, "hole_masses_by_direction_mₑ": {"in the ab plane": 38, "along c": 32}, "hole_density_of_states_mass_mₑ": 20, "effective_density_of_valence_states_at_300_K_per_cm3": 2.2e+21, "valence_top_at": "Γ", "distance_to_the_next_valence_band_of_its_spin_eV": 0.0, "distance_to_the_valence_top_of_the_other_spin_eV": 0.51}, "ground_state": {"method": "r²SCAN", "program": "dft", "energy_above_hull_meV_per_atom": 0, "magnetic_order": "ferromagnetic", "kind_of_order_is_decided_in_this_method": false}, "notes_on_the_results": {"notes": ["Electrons, whose edge lies at M: 36.5 mₑ in the ab plane and 100 along c, with a harmonic mean of 46.6. Their density-of-states mass, that of one band with both spins which would hold as many carriers as all their valleys do, is 25.8 mₑ. At the edge's own wavevector, the next band of its spin lies 0.09 eV higher. Among the states within 0.1 eV of the edge, that vertical distance falls to zero. The other spin's edge lies about 5.29 eV higher.", "Two bands of one spin meet at the valence top, to within 5 meV.", "The gap of these bands, 2.21 eV, is well under HSE06's, 4.22, but HSE06 can overstate the gaps of such compounds, so either may be the nearer.", "The remaining notes are on the crystal's structure and ground state.", "The magnetic order is undecided, since the lowest states are too close to rank with confidence.", "Without a U, the gap in r²SCAN of a compound with moments on an open d shell can be several times too narrow."], "on_the_method": {"known_error": "We have no test on magnets or on bands as narrow as its electrons' and holes', whose masses depend strongly on the functional, and whose real carriers often hop as small polarons."}}, "run_times": {"this_property": ["r²SCAN single point with band energies, 4 runs (10 atoms, 252 k-points, spin-polarised): from 8 s (bands at 51 k-points) to 18 s (bands at 320 k-points) on 16 vCPUs (AMD EPYC), summing to 51 s.", "r²SCAN single point with band energies (10 atoms, 252 k-points, bands at 1 k-point, spin-polarised): 18 s on 4 vCPUs (AMD EPYC).", "BoltzTraP2, band interpolation and Boltzmann transport (10 atoms, 4 bands, 72 irreducible k-points): 4 s on 4 vCPUs (Intel Xeon).", "Together these used 15 vCPU-minutes."]}}